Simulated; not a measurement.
{"formula": "Sr2Pt3Au4", "space_group": "Fmmm", "property": "relaxed structure and formation energy", "method": {"name": "r²SCAN", "program": "our DFT code", "known_error": "On alloys and other crystals with few anions or none in our tests, it missed measured formation enthalpies by 0.05 eV per atom and volumes by 1.5% on average. Its competing phases and elements may have used any of our builds. Put on one zero, their energies agreed within 0.13 meV per atom in nine of ten, but about one magnetic run in fifty ended in another state."}, "notes": ["A learned potential took the relaxation's first steps, and DFT finished it. No distortion of lower symmetry was looked for, except any that an order of spins or orbitals brings, so the crystal may be unstable against one.", "The values with spin–orbit coupling rest on a further run, with no atom moved. All the others leave it out. In our tests on six compounds, our DFT code and VASP differed by 0.01 eV per atom on average in the coupling's effect on the formation energy.", "The hull is built from a list of measured and predicted phases of these elements, in the same method. Most of those were relaxed by a learned potential and then loosely by DFT, which in a few left the potential's cell as it was.", "In our tests the cohesive energies of 22 transition metals missed by 0.4 eV per atom on average, and a compound carries its elements' errors in proportion.", "The states at the Fermi level are averaged over about 0.1 eV.", "A label such as Pt1 counts that element's sites, in the structure's order.", "The formation energy is relative to fcc Sr (ferromagnetic in r²SCAN, unlike the real metal; the moments lower that metal by about 8 meV per Sr atom), fcc Pt and fcc Au.", "Our list of phases has no other structure of this formula, so none was compared."], "caution": "Some of these results are doubtful; see the notes after them.", "values": {"formation_energy_eV_per_atom": -0.636, "energy_above_hull_meV_per_atom": 27, "cohesive_energy_eV_per_atom": 4.45, "band_gap_eV": 0.0, "states_at_fermi_level_per_eV_per_atom": 0.28, "unenhanced_sommerfeld_coefficient_mJ_per_K2_per_mol_of_atoms": 0.65, "density_g_per_cm3": 14.19, "volume_Å3_per_atom": 20.13, "magnetic_order": "none", "formation_energy_with_spin_orbit_eV_per_atom": -0.614, "band_gap_with_spin_orbit_eV": 0.0, "states_at_fermi_level_with_spin_orbit_per_eV_per_atom": 0.3, "dimensions_of_bonding": 3, "is_polar": false, "nearest_neighbours_Å": {"Pt–Pt": 2.73, "Au–Au": 2.75, "Sr–Au": 3.2}, "neighbours": {"Sr": "8 Au (2 at 3.20, 4 at 3.22 and 2 at 3.23 Å), 6 Pt (4 at 3.27 and 2 at 3.28 Å) and 1 Sr at 3.59 Å", "Pt1": "4 Pt at 2.73 Å, 4 Au at 2.84 Å and 4 Sr at 3.28 Å [icosahedron]", "Pt2": "4 Pt (2 at 2.73 and 2 at 2.75 Å), 4 Au at 2.85 Å and 4 Sr at 3.27 Å [icosahedron]", "Au": "4 Au (1 at 2.75, 1 at 3.15 and 2 at 3.17 Å), 3 Pt (1 at 2.84 and 2 at 2.85 Å) and 4 Sr (1 at 3.20, 2 at 3.22 and 1 at 3.23 Å)"}, "lowest_mixture_of_other_formulas": [{"formula": "Sr3Pt7Au2", "space_group": "R-3m", "share_of_atoms": 0.571, "formation_energy_eV_per_atom": -0.773, "structure_is_from": "Alexandria"}, {"formula": "SrAu5", "space_group": "P6/mmm", "share_of_atoms": 0.381, "formation_energy_eV_per_atom": -0.482, "structure_is_from": "the Materials Project"}, {"formula": "SrAu2", "space_group": "Imma", "share_of_atoms": 0.048, "formation_energy_eV_per_atom": -0.793, "structure_is_from": "the Materials Project"}], "energy_above_that_mixture_meV_per_atom": 27}, "structure": {"cell": {"a": 5.498, "b": 9.447, "c": 13.953}, "sites": [["Sr", "8i", 0, 0, 0.3712], ["Pt", "4a", 0, 0, 0], ["Pt", "8e", 0.25, 0.25, 0], ["Au", "16m", 0, 0.1667, 0.1694]], "relaxed_in": "r²SCAN", "before_relaxation": {"source": "a calculated one from the Alexandria database", "space_group": "Fmmm", "cell": {"a": 5.533, "b": 9.538, "c": 14.114}, "sites": [["Sr", "8i", 0, 0, 0.3721], ["Pt", "4a", 0, 0, 0], ["Pt", "8e", 0.25, 0.25, 0], ["Au", "16m", 0, 0.1659, 0.1696]]}}, "notes_on_the_results": {"notes": ["In a separate calculation of its elastic constants at 0 K, a strain lowered the structure's energy, so it came out mechanically unstable. These values are for it undistorted.", "No lower state came from starting with parallel spins.", "Its electrons could fill whole bands, but these overlap the next by at least 1.51 eV."]}, "run_times": {"relaxation_and_ground_state": ["Our DFT code, r²SCAN single point, 5 runs (9 atoms): from 12 s (63 k-points, spin-polarised) to 30 s (480 k-points) on 4 vCPUs (AMD EPYC), summing to 94 s.", "Our DFT code, r²SCAN relaxation (9 atoms, 245 k-points, 5 steps): 11 s on 16 vCPUs (AMD EPYC).", "Our DFT code, r²SCAN single point with band energies (9 atoms, 245 k-points, bands at 195 k-points): 14 s on 16 vCPUs (AMD EPYC).", "Our DFT code, r²SCAN single point with density of states (9 atoms, 108 k-points, 864-point k-mesh for the density of states): 13 s on 16 vCPUs (AMD EPYC).", "Our DFT code, r²SCAN+SOC single point with density of states (9 atoms, 108 k-points, 864-point k-mesh for the density of states): 35 s on 16 vCPUs (AMD EPYC).", "Together these used 26 vCPU-minutes."]}}